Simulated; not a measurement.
{"formula": "AgMg(SO4)2", "space_group": "P-1", "property": "magnetic ground state among collinear orders", "method": {"name": "r²SCAN", "program": "dft", "known_error": "On insulators without a U in our tests, it told rightly whether a magnet has a net moment or is an antiferromagnet in 124 of 135, missed measured ordered moments by 0.4 μB on average, and gave an order to 9 of 22 that really have none. Its competing phases and elements may have used any of our builds. Put on one zero, their energies agreed within 0.13 meV per atom in nine of ten, but about one magnetic run in fifty ended in another state."}, "notes": ["The moments are spins alone, and a site's is that within a sphere whose radius is about 0.4 of its atom's shortest bond.", "A label such as O2 counts that element's sites, in the structure's order."], "caution": "Some of these results are doubtful; see the notes after them.", "structure": {"cell": {"a": 4.809, "b": 4.98, "c": 7.31, "alpha": 77.04, "beta": 72.36, "gamma": 61.81}, "sites": [["Ag", "1a", 0, 0, 0], ["Mg", "1h", 0.5, 0.5, 0.5], ["S", "2i", 0.2398, 0.2115, 0.2541], ["O", "2i", 0.0587, 0.5428, 0.6529], ["O", "2i", 0.2304, 0.2321, 0.0492], ["O", "2i", 0.2803, 0.9076, 0.3477], ["O", "2i", 0.4781, 0.7338, 0.7488]], "relaxed_in": "r²SCAN", "starting_structure": "a calculated one from the Alexandria database"}, "values": {"magnetic_order": "antiferromagnetic", "kind_of_order_is_decided_in_this_method": true, "net_moment_μB_per_formula_unit": 0.0, "site_moments_μB": {"Ag": [0.41, -0.41], "O2": [0.09, -0.09], "O4": [0.03, -0.03]}, "list_of_orders_from_another_structure_or_filling": [{"order": "the ground state's order (spins opposed in all of the Ag–Ag pairs at 4.81 Å, all at 4.98 Å, none at 5.03 Å and none at 7.31 Å)", "energy_meV_per_magnetic_atom": -2.3}, {"order": "spins opposed in all of the Ag–Ag pairs at 4.81 Å, all at 4.98 Å, none at 5.03 Å and all at 7.31 Å", "energy_meV_per_magnetic_atom": -1.8}, {"order": "spins opposed in all of the Ag–Ag pairs at 4.81 Å, none at 4.98 Å, all at 5.03 Å and all at 7.31 Å", "energy_meV_per_magnetic_atom": -1.7}, {"order": "spins opposed in none of the Ag–Ag pairs at 4.81 Å, all at 4.98 Å, all at 5.03 Å and all at 7.31 Å", "energy_meV_per_magnetic_atom": -1.0}, {"order": "parallel spins", "energy_meV_per_magnetic_atom": 0}]}, "ground_state": {"method": "r²SCAN", "program": "dft", "energy_above_hull_meV_per_atom": 65}, "notes_on_the_results": {"notes": ["By their coarse meshes of k-points, the list's energies can be several meV off.", "The runs in the list of orders had another structure, spin state or filling of the orbitals than the ground state, so their energies don't measure the coupling of its spins.", "The crystal's relaxation began in space group R-3 with 12 atoms in the primitive cell, and didn't keep that symmetry.", "The crystal lies 65 meV per atom above another structure of this formula, one built by analogy with a form of CuMgS₂O₈, in space group P2_1/c.", "Spins are opposed in all of the Ag–Ag pairs at 4.81 Å and in all at 4.98 Å. The spins form alternating (110) layers, 4.0 Å apart.", "This is the lowest state found from 13 collinear starts. The list's distances and energies, per Ag, are from rougher runs with fewer k-points, on one structure close to the final one. With the two compared states relaxed and with the full k-points, this state lies 2.3 meV per Ag below parallel spins. The list leaves out further states, from −0.6 up.", "The starting structure's symmetry leaves electrons in a partly filled degenerate level, so strains that split it were tried too, and led to this state.", "Parallel spins gain 402 meV per Ag on leaving the crystal's symmetry, under which the electrons share a degenerate level's orbitals equally. That comes from filling some of those orbitals rather than others, together with the distortion, and mostly from the filling if the atoms hardly move. The comparison of the orders allows for it.", "Without a U, the gap in r²SCAN of a compound with moments on an open d shell can be several times too narrow."]}}